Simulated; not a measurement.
{"formula": "ZnTaO3F", "space_group": "P-1", "property": "band gap under pressure", "method": {"name": "r²SCAN, from cells of slightly less and more volume with the shape and atoms relaxed, at 0 K", "program": "dft", "known_error": "In our tests of r²SCAN on nine mostly stiff crystals without moments, the gap's dE/d ln V was on average 1.0 eV from the measured one and its dE/dP 7 meV per GPa, though a soft crystal's error per GPa can be many times that."}, "notes": ["The slopes leave out spin–orbit coupling, which can change them.", "The remaining notes are on the crystal's structure and ground state.", "In a wide-gap oxide of Ti, V, Nb, Ta, Mo or W, the gap in r²SCAN is typically 0 to 15% below the measured edge of absorption, by our tests."], "caution": "Some of these results are doubtful; see the notes after them.", "values": {"gap_slope_with_pressure_meV_per_GPa": null, "gap_slope_with_log_volume_eV": null, "least_direct_gap_slope_with_log_volume_eV": null, "hydrostatic_bulk_modulus_GPa": 43.0}, "structure": {"cell": {"a": 3.788, "b": 6.655, "c": 6.503, "alpha": 69.05, "beta": 88.51, "gamma": 87.3}, "sites": [["Zn", "2i", 0.1253, 0.3488, 0.2076], ["Ta", "2i", 0.2494, 0.1603, 0.7856], ["O", "2i", 0.212, 0.384, 0.9021], ["O", "2i", 0.2431, 0.3097, 0.4955], ["O", "2i", 0.2504, 0.9191, 0.1417], ["F", "2i", 0.2679, 0.8665, 0.739]], "relaxed_in": "r²SCAN", "starting_structure": "a calculated one from the Open Quantum Materials Database"}, "ground_state": {"method": "r²SCAN", "program": "dft", "energy_above_hull_meV_per_atom": 33, "band_gap_eV": 4.74, "band_gap_with_spin_orbit_eV": 4.72, "magnetic_order": "none"}, "notes_on_the_results": {"notes": ["With 2% less and more volume (steps of 0.02 in ln V), and the shape and atoms relaxed, the pressure changes by +0.89 and −0.83 GPa, which is a bulk modulus of 43.0 GPa. Each 1% of volume changes a by 0.26%, b by 0.71% and c by −0.08%, and the angles too.", "The r²SCAN gap changes by −56 meV when squeezed and by +38 meV when stretched. Those make no single slope. The squeezed side alone gives a dE/d ln V of 2.79 eV and the stretched side 1.89, and neither counts as a result.", "The least direct gap changes by −50 meV when squeezed and by +31 meV when stretched. Those make no single slope. The squeezed side alone gives a dE/d ln V of 2.48 eV and the stretched side 1.54, and neither counts as a result."]}, "run_times": {"this_property": ["r²SCAN relaxation in a fixed cell, 11 runs (12 atoms, 250 k-points): from 13 s (5 steps) to 44 s (6 steps) on 16 vCPUs (AMD EPYC), summing to 4.7 min.", "r²SCAN single point with band energies, 3 runs (12 atoms, 54 k-points, bands at 71 k-points): 13 to 14 s each on 4 vCPUs (AMD EPYC), summing to 40 s.", "Together these used 78 vCPU-minutes."]}}